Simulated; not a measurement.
{"formula": "SrCa7Mn5Ti3O24", "space_group": "Cm", "property": "refractive index and optical absorption", "method": {"name": "r²SCAN+U by independent particles, moved to HSE06's gap, without excitons, local fields, phonons or spin–orbit coupling", "program": "dft", "known_error": "We have no test on magnets, and in our tests on 54 other crystals with direct gaps over 1.2 eV, it missed the refractive index measured below the gap by 3% on average."}, "notes": ["In a magnet one shift for all transitions is crude, and those within an ion's own shell, which colour many such crystals, are missing.", "The onsets share the error of HSE06's gap. In our tests on 44 magnetic insulators of 3d metals, HSE06 missed the measured gap, mostly an edge of absorption, by 0.7 eV on average, and was usually too wide.", "The remaining notes are on the crystal's structure and ground state.", "In our tests on oxides, the gap in r²SCAN with a U missed measured ones by 0.5 eV on average, and was about as often too wide as too narrow.", "r²SCAN+U can choose the wrong magnetic order, or give one to a crystal that really has none."], "caution": "The crystal's structure or ground state is in some doubt; see the notes after the results.", "structure": {"cell": {"a": 10.748, "b": 10.671, "c": 7.506, "beta": 90.06}, "sites": [["Sr", "2a", -0.0007, 0, 0.0008], ["Ca", "2a", 0.0064, 0, 0.4929], ["Ca", "2a", 0.4984, 0, 1.0002], ["Ca", "2a", 0.5082, 0, 0.4922], ["Ca", "4b", 0.2495, 0.2543, 0.4922], ["Ca", "4b", 0.2564, 0.2515, 1.0002], ["Mn", "2a", 0.2543, 0, 0.2476], ["Mn", "2a", 0.7512, 0, 0.2473], ["Mn", "2a", 0.7515, 0, 0.7448], ["Mn", "4b", 0.0024, 0.2513, 0.2475], ["Ti", "2a", 0.254, 0, 0.7453], ["Ti", "4b", 0.0025, 0.2512, 0.745], ["O", "2a", 0.2225, 0, 0.0025], ["O", "2a", 0.2923, 0, 0.4914], ["O", "2a", 0.7149, 0, 0.9978], ["O", "2a", 0.7902, 0, 0.4952], ["O", "4b", 0.0389, 0.249, 0.0021], ["O", "4b", 0.1263, 0.376, 0.2881], ["O", "4b", 0.1275, 0.1252, 0.2913], ["O", "4b", 0.1271, 0.1251, 0.7065], ["O", "4b", 0.1285, 0.3777, 0.7073], ["O", "4b", 0.3728, 0.3717, 0.213], ["O", "4b", 0.3718, 0.3741, 0.7781], ["O", "4b", 0.3784, 0.1248, 0.2019], ["O", "4b", 0.3781, 0.1251, 0.7874], ["O", "4b", 0.4663, 0.2456, 0.4912]], "relaxed_in": "r²SCAN+U (U = 1.7 eV on Mn and 1.4 eV on Ti)", "starting_structure": "a calculated one from the Alexandria database"}, "values": {"refractive_index_at_long_wavelengths": 2.44, "electronic_permittivity": 5.96, "refractive_index_at_589_nm": 2.69, "refractive_index_at_589_nm_by_polarisation": {"along b": 2.67, "nearly perpendicular to the bc plane": 2.69, "at 9° from c": 2.7}, "birefringence_at_long_wavelengths": 0.02, "birefringence_at_589_nm": 0.038, "abbe_number": null, "onset_of_direct_absorption_at_1_per_μm_eV": 2.42, "onset_above_band_gap_eV": 0.46, "onset_of_direct_absorption_at_10_per_μm_eV": 2.75, "direct_absorption_at_589_nm_per_μm": 0, "efficiency_of_an_ideal_solar_cell_0.5_μm_thick_by_direct_absorption_percent": 11.5}, "ground_state": {"method": "r²SCAN+U", "program": "dft", "energy_above_hull_meV_per_atom": 22, "magnetic_order": "ferrimagnetic", "kind_of_order_is_decided_in_this_method": false}, "notes_on_the_results": {"notes": ["Every transition is moved up by 0.96 eV, which makes the least direct gap 2.06 eV, as in HSE06. The band gap in HSE06 is 1.96 eV, and without phonons nothing is absorbed between the two. The calculated cell is nearly 2 copies of a smaller one, whose bands it folds together, so the least direct gap here may be an indirect gap of that smaller cell.", "The transition across r²SCAN+U's least direct gap, at Γ in this cell's folded zone, is forbidden or nearly so: its Kane energy 2|p|²/m is under 0.01 eV. The first transition at that point whose mean Kane energy is 1 eV or more lies 0.61 eV higher.", "Direct absorption that is under 1 per μm, but can still matter in a thick piece, begins at the least direct gap of 2.06 eV.", "Some polarisation reaches 1 per μm at 2.39 eV, and at 2.48 eV all of them do, a spread of 0.08 eV. The first polarisation lies along c and the last at 3° from a, 86° apart.", "Up to 9 eV, the mean ε₂, smoothed by 0.1 eV, has peaks of 4.7 at 3.3 eV and 7.2 at 5.0 eV.", "The mean index rises by 0.3573 from 656 to 486 nm, for an Abbe number of 4.7, which doesn't count, since the crystal absorbs at or near those wavelengths.", "Sunlight (AM1.5G) offers 15.5 mA/cm² above the band gap of 1.96 eV, of which a film 500 nm thick on a mirror, with no reflection at its front, absorbs 7.6 by direct transitions. With only the radiative loss of a perfect absorber with that gap, a film's efficiency would be 11.5%.", "The remaining notes are on the crystal's structure and ground state.", "The magnetic order is undecided, since the lowest states are too close to rank with confidence.", "The gap depends on the order: in r²SCAN+U and on the same k-points, another state, with opposed spins and no net moment, has a gap that is 0.24 eV wider."]}, "run_times": {"this_property": ["HSE06 single point (40 atoms, 16 k-points, spin-polarised): 96 s on 16 vCPUs (AMD EPYC).", "r²SCAN+U single point with independent-particle optics (40 atoms, 96 k-points, 24-point k-mesh for the optics, 351 bands, k·p interpolation between the k-points, spin-polarised): 4.0 min on 16 vCPUs (AMD EPYC).", "r²SCAN+U single point with independent-particle optics (40 atoms, 96 k-points, 1 k-point for the optics, 129 empty bands, spin-polarised): 4.0 min on 16 vCPUs (AMD EPYC).", "Together these used 2.6 vCPU-hours."]}}